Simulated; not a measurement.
{"material": "amorphous P₀.₇Al₀.₃O₁.₈₉N₀.₂₁ on GaN", "family": "amorphous insulators on GaN and silicon carbide", "design": {"channel": "GaN", "host": "P", "guest": "Al", "share": 0.3, "nitrogen": 0.1}, "what": "one cell of amorphous P₀.₇Al₀.₃O₁.₈₉N₀.₂₁", "formula": "Al11N7O71P26", "method": "Quenched from the melt with the learned potential PET-MAD, which also gave the vibrations, and relaxed with its cell in r²SCAN (our DFT code). The gap with vibrations is from one snapshot, so its difference from the gap at rest is noisy. A gap is at Γ. It passes over one filled level for every 20 anions, and up to as many empty ones that are spread over fewer than ten atoms. The optical permittivity is from r²SCAN in VASP.", "check_against_measurements": {"summary": "Barriers for holes were compared with 18 photoemission values from three groups, mostly of simple oxides on GaN. A change of insulator within one group's values was 0.63 eV off, against 1.03 eV for predicting no change, but among the metal oxides alone it was hardly better than predicting no change. Barriers for electrons failed the same check (1.6 eV off, no better than no change), and oxynitrides, the interface's own dipole and the other properties are unchecked.", "properties": {"barrier for holes": {"bar": "missed, with an error in a change of 0.63 eV, where 0.5 was allowed and predicting no change gives 1.03", "least_change_taken_as_resolved": "0.65 eV"}}, "failed": {"barrier for electrons": "an error in a change of 1.63 eV, against a bar of 0.50 and 1.60 for predicting no change"}}, "known_limit": "Against 12 measured cases on GaN and SiC, ten of this method's conduction edges were within about 0.8 eV, as often high as low. MgO's was about 3 eV too low, and that of an oxide of Al and Ti 1.5 eV too high. So a change in the barrier for electrons between insulators was no better than predicting none.", "caveats": ["By our own rule, a cell is partly crystallised if its cations' strongest Bragg peak is over half a perfect crystal's. Glassy ones have 0.15 to 0.4 of it, and some lie between.", "The hybrid's gaps of these glasses can miss those of real films by about 2 eV either way. Silica's is 9.9 eV against a measured 8.9 (Afanas'ev and Stesmans, 2000), and MgO's barriers on GaN are 2.3 eV for holes and 0.1 for electrons, against a measured 1.2 and 2.8 (Supardan and colleagues, 2019)."], "quench_ps": 14.1, "partly_crystallised": false, "density_g_cm3": 2.3, "optical_permittivity_zz": 2.185, "gap_ev": {"r2scan": 5.446, "hse06": 6.454, "dielectric_dependent_pbe0": 9.258, "dielectric_dependent_pbe0_with_vibrations": 8.744}, "cations": {"Al": {"anions_around": 4.182, "median_bond_angstrom": 1.755}, "P": {"anions_around": 4.0, "median_bond_angstrom": 1.542}}, "largest_force_left_ev_angstrom": 0.017, "structure_from_learned_potential": {"lattice_angstrom": [[11.922, 0.0, 0.0], [0.0, 11.922, 0.0], [0.0, 0.0, 11.922]], "sites_fractional": [["N", 0.1672, 0.7178, 0.6324], ["O", 0.1319, 0.1783, 0.7072], ["O", 0.8193, 0.0651, 0.565], ["O", 0.1543, 0.4178, 0.7133], ["P", 0.0487, 0.6938, 0.6795], ["P", 0.0287, 0.8515, 0.2238], ["Al", 0.5299, 0.0464, 0.4989], ["P", 0.4756, 0.4936, 0.9687], ["O", 0.1876, 0.5816, 0.2876], ["O", 0.9693, 0.6526, 0.5876], ["O", 0.9396, 0.1288, 0.7658], ["P", 0.4645, 0.1466, 0.1248], ["O", 0.348, 0.7287, 0.7553], ["O", 0.4564, 0.8738, 0.1305], ["Al", 0.669, 0.5862, 0.1265], ["P", 0.8642, 0.5222, 0.3083], ["Al", 0.5305, 0.4338, 0.7118], ["O", 0.0256, 0.8771, 0.3617], ["O", 0.0601, 0.5435, 0.1162], ["Al", 0.204, 0.9413, 0.8834], ["O", 0.0949, 0.3111, 0.5081], ["P", 0.8561, 0.2673, 0.0611], ["O", 0.4733, 0.0928, 0.2332], ["P", 0.5794, 0.1861, 0.7166], ["O", 0.233, 0.1888, 0.4076], ["O", 0.5806, 0.6127, 0.2437], ["P", 0.4326, 0.5718, 0.5086], ["O", 0.5879, 0.4019, 0.264], ["O", 0.5263, 0.5253, 0.4252], ["O", 0.7649, 0.6177, 0.8279], ["O", 0.7274, 0.0202, 0.8542], ["O", 0.5766, 0.6876, 0.7612], ["O", 0.3077, 0.2678, 0.5873], ["P", 0.6809, 0.6242, 0.7255], ["O", 0.3171, 0.5542, 0.4626], ["O", 0.9873, 0.7878, 0.7469], ["N", 0.1809, 0.3143, 0.0454], ["O", 0.3323, 0.0485, 0.8263], ["O", 0.8876, 0.197, 0.1623], ["P", 0.1312, 0.2732, 0.391], ["P", 0.3446, 0.2407, 0.4666], ["P", 0.4051, 0.1222, 0.8936], ["O", 0.0393, 0.2091, 0.3332], ["O", 0.8924, 0.3978, 0.3102], ["N", 0.3688, 0.4298, 0.0204], ["O", 0.4634, 0.6987, 0.5243], ["O", 0.3292, 0.8481, 0.5835], ["N", 0.9213, 0.7138, 0.9429], ["P", 0.0833, 0.6018, 0.2204], ["O", 0.1111, 0.0579, 0.8774], ["P", 0.3129, 0.3145, 0.028], ["P", 0.0774, 0.3422, 0.9752], ["O", 0.3428, 0.7956, 0.3748], ["O", 0.8134, 0.5609, 0.4203], ["O", 0.7379, 0.6805, 0.626], ["O", 0.5601, 0.0872, 0.6401], ["O", 0.4955, 0.4399, 0.8508], ["O", 0.4738, 0.8592, 0.9162], ["P", 0.784, 0.9342, 0.9332], ["Al", 0.9032, 0.2506, 0.2991], ["O", 0.4478, 0.5128, 0.6189], ["P", 0.8917, 0.8726, 0.3627], ["O", 0.0503, 0.2541, 0.8826], ["P", 0.7922, 0.7065, 0.9262], ["O", 0.2897, 0.9098, 0.9981], ["O", 0.7001, 0.2108, 0.7482], ["O", 0.4286, 0.1471, 0.4644], ["O", 0.5305, 0.2939, 0.668], ["P", 0.0495, 0.4644, 0.7734], ["O", 0.9636, 0.3474, 0.0419], ["N", 0.4427, 0.0627, 0.0119], ["O", 0.8094, 0.1917, 0.3911], ["P", 0.2623, 0.7934, 0.6844], ["Al", 0.4622, 0.728, 0.8503], ["O", 0.4958, 0.9041, 0.4862], ["O", 0.892, 0.8281, 0.2369], ["Al", 0.8398, 0.665, 0.522], ["O", 0.0574, 0.5955, 0.7698], ["N", 0.5845, 0.4821, 0.0469], ["O", 0.6594, 0.5023, 0.6956], ["O", 0.978, 0.5921, 0.3074], ["P", 0.5217, 0.5097, 0.2905], ["Al", 0.8051, 0.1383, 0.8228], ["O", 0.0808, 0.453, 0.9054], ["Al", 0.6163, 0.3543, 0.1223], ["P", 0.9817, 0.8207, 0.8875], ["P", 0.778, 0.0826, 0.4511], ["O", 0.6546, 0.0616, 0.4262], ["O", 0.5161, 0.1601, 0.8317], ["O", 0.7335, 0.8146, 0.8795], ["O", 0.8406, 0.9895, 0.3641], ["Al", 0.1713, 0.2968, 0.6332], ["O", 0.9413, 0.4165, 0.7419], ["O", 0.8416, 0.7948, 0.4469], ["P", 0.4033, 0.8156, 0.4782], ["O", 0.7618, 0.3453, 0.0951], ["N", 0.9135, 0.932, 0.8972], ["O", 0.4481, 0.6186, 0.948], ["O", 0.8326, 0.2048, 0.9547], ["O", 0.559, 0.2263, 0.0854], ["Al", 0.2808, 0.4734, 0.3395], ["O", 0.7925, 0.5518, 0.2084], ["O", 0.1702, 0.3726, 0.3224], ["O", 0.3555, 0.2315, 0.1239], ["O", 0.7539, 0.9422, 0.0521], ["P", 0.4164, 0.9123, 0.0223], ["O", 0.7252, 0.6732, 0.028], ["O", 0.0856, 0.7376, 0.2038], ["P", 0.0585, 0.1458, 0.8055], ["O", 0.1039, 0.8306, 0.9186], ["O", 0.3718, 0.3457, 0.4027], ["O", 0.4003, 0.5035, 0.2554], ["O", 0.0638, 0.9438, 0.1541], ["O", 0.2177, 0.8948, 0.7442], ["O", 0.3443, 0.2379, 0.917]]}, "structure_after_r2scan": {"lattice_angstrom": [[11.943, 0.329, -0.041], [0.329, 11.802, -0.253], [-0.041, -0.253, 11.981]], "sites_fractional": [["N", 0.1672, 0.7446, 0.6309], ["O", 0.1397, 0.173, 0.7099], ["O", 0.8358, 0.0399, 0.5264], ["O", 0.1468, 0.4183, 0.7273], ["P", 0.0527, 0.7125, 0.6747], ["P", 0.0268, 0.8348, 0.2379], ["Al", 0.5339, 0.033, 0.5156], ["P", 0.4905, 0.5, 0.9597], ["O", 0.1942, 0.5425, 0.2657], ["O", 0.9786, 0.6715, 0.5799], ["O", 0.951, 0.1115, 0.764], ["P", 0.4499, 0.1647, 0.1088], ["O", 0.3403, 0.7213, 0.7615], ["O", 0.4711, 0.8949, 0.1087], ["Al", 0.6721, 0.5811, 0.1343], ["P", 0.8691, 0.5106, 0.3157], ["Al", 0.5496, 0.4295, 0.7034], ["O", 0.9994, 0.8859, 0.3667], ["O", 0.0458, 0.5676, 0.109], ["Al", 0.1801, 0.9429, 0.9063], ["O", 0.0912, 0.3083, 0.5237], ["P", 0.8741, 0.2583, 0.0615], ["O", 0.4427, 0.1133, 0.2158], ["P", 0.6066, 0.1758, 0.7223], ["O", 0.2321, 0.1752, 0.4257], ["O", 0.5738, 0.606, 0.247], ["P", 0.4305, 0.5605, 0.5084], ["O", 0.6037, 0.3952, 0.2613], ["O", 0.5281, 0.5165, 0.4249], ["O", 0.7444, 0.622, 0.8387], ["O", 0.6978, 0.0389, 0.9148], ["O", 0.5728, 0.7019, 0.7462], ["O", 0.3112, 0.2761, 0.5938], ["P", 0.6807, 0.6322, 0.7227], ["O", 0.3172, 0.5418, 0.4587], ["O", 0.9816, 0.8079, 0.7444], ["N", 0.1809, 0.3516, 0.0059], ["O", 0.3647, 0.0685, 0.7821], ["O", 0.9203, 0.1929, 0.159], ["P", 0.1275, 0.2621, 0.408], ["P", 0.3441, 0.2288, 0.476], ["P", 0.4167, 0.1378, 0.8687], ["O", 0.038, 0.1938, 0.3535], ["O", 0.8911, 0.3832, 0.315], ["N", 0.3749, 0.4507, 0.997], ["O", 0.4534, 0.6889, 0.5316], ["O", 0.34, 0.8583, 0.6086], ["N", 0.9067, 0.7261, 0.9295], ["P", 0.0847, 0.5896, 0.2226], ["O", 0.1184, 0.0807, 0.8943], ["P", 0.313, 0.3403, 0.9983], ["P", 0.0638, 0.3632, 0.9566], ["O", 0.3302, 0.8054, 0.3976], ["O", 0.823, 0.5546, 0.4294], ["O", 0.7516, 0.6887, 0.6384], ["O", 0.5744, 0.0727, 0.6526], ["O", 0.5197, 0.4434, 0.8429], ["O", 0.4596, 0.8728, 0.8974], ["P", 0.7601, 0.9382, 0.9663], ["Al", 0.9069, 0.2353, 0.3005], ["O", 0.4515, 0.499, 0.6148], ["P", 0.8707, 0.8582, 0.3538], ["O", 0.0356, 0.2736, 0.8617], ["P", 0.7787, 0.7101, 0.9366], ["O", 0.2857, 0.9301, 0.0029], ["O", 0.729, 0.1721, 0.7537], ["O", 0.4258, 0.1291, 0.481], ["O", 0.5743, 0.2863, 0.6641], ["P", 0.0385, 0.4872, 0.7614], ["O", 0.9654, 0.3521, 0.0413], ["N", 0.4338, 0.0797, 0.992], ["O", 0.7989, 0.172, 0.3631], ["P", 0.2636, 0.8041, 0.6973], ["Al", 0.4626, 0.7336, 0.844], ["O", 0.5021, 0.8896, 0.4987], ["O", 0.8959, 0.7941, 0.2367], ["Al", 0.8437, 0.6663, 0.5264], ["O", 0.0707, 0.6157, 0.7626], ["N", 0.5921, 0.4791, 0.047], ["O", 0.6657, 0.5108, 0.6823], ["O", 0.987, 0.5667, 0.3125], ["P", 0.5253, 0.4994, 0.2905], ["Al", 0.8233, 0.0929, 0.8427], ["O", 0.0312, 0.4752, 0.8949], ["Al", 0.6238, 0.3479, 0.1175], ["P", 0.9597, 0.8322, 0.8795], ["P", 0.7693, 0.0685, 0.4274], ["O", 0.6427, 0.0682, 0.432], ["O", 0.5351, 0.1821, 0.8344], ["O", 0.7047, 0.8212, 0.9124], ["O", 0.7956, 0.9629, 0.331], ["Al", 0.1739, 0.295, 0.6443], ["O", 0.9346, 0.4656, 0.7019], ["O", 0.8265, 0.7865, 0.4411], ["P", 0.4012, 0.8148, 0.4956], ["O", 0.7687, 0.3264, 0.0969], ["N", 0.8753, 0.9426, 0.8875], ["O", 0.4734, 0.6292, 0.9426], ["O", 0.8615, 0.1885, 0.9567], ["O", 0.5533, 0.2296, 0.0803], ["Al", 0.2866, 0.4454, 0.3392], ["O", 0.7945, 0.5458, 0.2196], ["O", 0.1663, 0.3558, 0.3382], ["O", 0.3467, 0.2605, 0.0985], ["O", 0.7723, 0.9291, 0.0867], ["P", 0.4152, 0.9326, 0.0078], ["O", 0.7382, 0.6653, 0.0434], ["O", 0.0995, 0.7243, 0.2518], ["P", 0.0618, 0.1505, 0.8046], ["O", 0.0758, 0.8479, 0.9271], ["O", 0.3737, 0.3231, 0.4025], ["O", 0.4058, 0.4805, 0.2575], ["O", 0.0601, 0.9158, 0.16], ["O", 0.2203, 0.9037, 0.7703], ["O", 0.3464, 0.256, 0.8916]]}, "run_times": ["r²SCAN and HSE06 on the channel's crystal in our DFT code (4 atoms): 11 s on 16 vCPUs (Intel Xeon).", "melt, quench and vibrations of the glass with PET-MAD, 6 runs (115 atoms): 2,395 to 2,851 s each on 4 vCPUs (AMD EPYC).", "r²SCAN relaxation of the glass in our DFT code, 5 runs (115 atoms): 349 to 838 s each on 16 vCPUs (Intel Xeon).", "levels of the glass in our DFT code, once with HSE06 and twice with dielectric-dependent PBE0, 5 runs (115 atoms): 348 to 466 s each on 16 vCPUs (Intel Xeon).", "r²SCAN relaxation of the glass in our DFT code, with no result: 1,314 s on 16 vCPUs (Intel Xeon).", "melt and quench of the insulator on the channel with PET-MAD, 10 runs (297 atoms): 1,341 to 1,916 s each on 16 vCPUs (AMD EPYC).", "r²SCAN relaxation of the stack in our DFT code, 10 runs (387 atoms): 606 to 2,445 s each on 16 vCPUs (Intel Xeon)."]}